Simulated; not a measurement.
{"title": "Diffusion of Pd through Mo₃Si, by Mo vacancies", "series": ["Guests in Mo₃Si, on the Mo site", "Pd in silicides, on a metal's site"], "method": "Plane-wave PAW DFT in our DFT code, in a neutral periodic cell of the ideal crystal, of fixed size, at 0 K, with no zero-point energy or spin–orbit coupling. The learned potential PET-MAD-S 1.6 proposed starting structures, and gives none of the values. r²SCAN relaxed them with quicker settings: a 2×2×2 k-mesh, a smearing of 0.2 eV, coarser grids, larger cores for a host's late metals, and plane waves that fade out around 390 eV. r²SCAN's energies are single points at those structures, on a 5×5×5 mesh (interpolated from a coarser one) with that cutoff at 450 eV and a search for lower electronic and magnetic states, and are extrapolated from a smearing of 0.1 eV to none. PBEsol, RPBE and optB86b-vdW gave single points on the coarse mesh, with spin only where r²SCAN has moments and with those structures stretched to each one's own lattice, and take r²SCAN's correction for the mesh.", "search": "The potential found 7 forms and tried 51 paths between them. r²SCAN then made 12 relaxations, screened the saddles that could matter by single points, and made 7 climbing-image elastic bands, from bent starts. No saddle's vibrations were calculated. The search allows one vacancy, within 4.6 Å of the guest, and at most one host atom on a wrong site, so it leaves out clusters of vacancies. This is diffusion through the perfect lattice, while in a real film grain boundaries are often much faster.", "definitions": "The migration barrier is the highest saddle of the lowest path found on which the guest can travel without end, over the defect's lowest form. The pair has to travel as a whole, so the vacancy must also get round the guest, or leave it and come back. A binding energy is positive where the two attract. The activation energies are the highest saddle over the lone guest on its site, with and without the cost of making the vacancy, and hold at low temperature while few guests are paired. But where a vacancy costs less than the binding energy, most guests on these sites are paired in equilibrium, so the one with equilibrium vacancies counts from the pair, and equals the migration barrier. Clusters aren't allowed for. A guest that prefers another sort of site has to pay that difference too. A removed host atom goes to a reservoir at either of two limits. Each is where the host meets that pure element (body-centred cubic Mo; diamond-cubic Si) or, if that comes first, where the other element's vacancies cost nothing. Each method has its own limits, which are named as in r²SCAN. These are outer bounds, which ignore antisites, the host's other compounds and any that the guest would form. A relaxation volume is by how much the defect would swell a free crystal, and directions are on the conventional cell's three axes.", "known_errors": "Against measurements, the main method's activation energies with equilibrium vacancies, taken at a pure element's chemical potential or midway between the two and not at these records' narrower limits, were 51% off on average (2.25 eV, and at worst 101% too high, for Mo in MoSi₂) for 10 cases in TiC, ZrC, NbC, NiAl, MoSi₂, TiSi₂, CoSi₂ and TiN, and 9 were too high. That misses our mark for the values. The other functionals erred alike. The cell's size and the search's limits explain a part. The rest, which wasn't tested, is probably that real samples are off stoichiometry, and diffuse by clusters of defects or along boundaries. So diffusion in a real film may be many decades faster. The barrier wasn't checked apart from the other terms. In tests, a final mesh 1.6 times as dense moved 9 barriers by 0.01 eV on average (0.4% of their size, and 0.03 eV at most), and 21 vacancies' formation energies by 0.03 eV on average (1.4% of their size, and 0.13 eV at most). Cells of twice the size moved 14 barriers by 0.09 eV on average (3.0% of their size, and 0.39 eV at most), and 12 vacancies' formation energies by 0.07 eV on average (2.3% of their size, and 0.29 eV at most). VASP in our DFT code's place moved 7 barriers by 0.01 eV on average (0.3% of their size, and 0.02 eV at most), and 4 vacancies' formation energies by 0.01 eV on average (0.3% of their size, and 0.02 eV at most). The search can miss a lower path or form. Of 53 routes that a test searched again, twice as hard and with other potentials, 4 ended with a saddle or a resting form over 0.1 eV lower, and 2 with one that much higher, by up to 23% of the barrier. Binding energies are less sure in proportion. The denser mesh moved 7 of them by 0.03 eV on average (9% of their size, and 0.06 eV at most), and the larger cells moved 10 by 0.04 eV (10%, and 0.14 eV at most).", "doubts": ["Some of these results are doubtful; see the notes after them."], "host": {"name": "Mo₃Si", "structure": "Cr₃Si type (A15)", "space_group": "Pm-3n (223)", "r²SCAN lattice constants, Å": [4.884, 4.884, 4.884], "r²SCAN bulk modulus, GPa": 264, "supercell": "128 sites, at least 13.81 Å from their images", "formation energy, eV per atom": {"r²SCAN": -0.33, "PBEsol": -0.37, "RPBE": -0.31, "optB86b-vdW": -0.31}, "r²SCAN mean Bader charges, e": {"Mo": 0.21, "Si": -0.62}, "r²SCAN chemical potentials, in eV from the pure elements'": {"Mo-rich": {"Mo": 0.0, "Si": -1.32}, "Si-rich": {"Mo": -0.44, "Si": 0.0}}}, "values": {"migration barrier, eV": {"r²SCAN": 3.1, "PBEsol": 3.09, "RPBE": 2.87, "optB86b-vdW": 2.94}, "vacancy's formation energy, eV": {"against pure Mo": {"r²SCAN": 2.22, "PBEsol": 2.33, "RPBE": 2.03, "optB86b-vdW": 2.16}, "Mo-rich": {"r²SCAN": 2.22, "PBEsol": 2.33, "RPBE": 2.03, "optB86b-vdW": 2.16}, "Si-rich": {"r²SCAN": 1.78, "PBEsol": 1.83, "RPBE": 1.62, "optB86b-vdW": 1.75}}, "activation energy with equilibrium vacancies, eV": {"Mo-rich": {"r²SCAN": 4.17, "PBEsol": 4.27, "RPBE": 3.78, "optB86b-vdW": 3.96}, "Si-rich": {"r²SCAN": 3.73, "PBEsol": 3.78, "RPBE": 3.37, "optB86b-vdW": 3.55}}, "binding energy of the lowest pair, eV": {"r²SCAN": 1.15, "PBEsol": 1.15, "RPBE": 1.12, "optB86b-vdW": 1.14}, "activation energy at a fixed concentration of vacancies, eV": {"r²SCAN": 1.95, "PBEsol": 1.94, "RPBE": 1.75, "optB86b-vdW": 1.8}, "r²SCAN binding energy of a pair 4.57 Å apart, partly with the quicker settings, eV": 0.15, "the path's highest hop that moves the guest": {"in which": "the guest moves 2.91 Å", "its top over the lowest pair, eV": {"r²SCAN": 1.79, "PBEsol": 1.83, "RPBE": 1.66, "optB86b-vdW": 1.73}}, "directions": "That barrier is for travel along [0 1 0] or any equivalent. A vacancy that goes further than 4.6 Å from the guest wasn't tried, and might open more directions at that barrier.", "migration barrier in all three dimensions (an upper bound), eV": {"r²SCAN": 3.33, "PBEsol": 3.28, "RPBE": 3.09, "optB86b-vdW": 3.13}, "agreement": "r²SCAN, PBEsol, RPBE and optB86b-vdW put the migration barrier from 2.87 to 3.10 eV, a spread of 7% of r²SCAN's value."}, "rates": {"about": "Each is log₁₀ of a rate in s⁻¹, as ν exp(−E/kT) with that functional's energy. ν is 4 THz, the frequency in a sine-shaped well of the limiting hop's r²SCAN height, length and mass. That leaves out the entropy and the number of equivalent hops, which can add two or more decades, and an error of 0.1 eV is 0.75 decades at 400 °C.", "one pair's passages over the highest saddle": {"100 °C": {"r²SCAN": -29.3, "PBEsol": -29.2, "RPBE": -26.2, "optB86b-vdW": -27.1}, "400 °C": {"r²SCAN": -10.6, "PBEsol": -10.6, "RPBE": -8.9, "optB86b-vdW": -9.4}, "800 °C": {"r²SCAN": -2.0, "PBEsol": -1.9, "RPBE": -0.9, "optB86b-vdW": -1.2}}}, "the lowest form, in r²SCAN": {"form": "The guest is on a site of Mo, 0.4 Å from its centre. Empty site: Mo (2.0 Å from the guest).", "guest's nearest atoms' distances, Å": {"Si": [2.54, 2.54, 2.92, 2.92], "Mo": [2.75, 2.9, 2.9, 2.9, 2.9, 3.15, 3.15, 3.15, 3.15]}, "guest's Bader charge, e": -0.53, "guest's Bader volume, Å³": 17.8, "guest's moment, μB": 0.0, "relaxation volume, Å³": -6.3, "atoms around the guest (x y z from it, Å)": "Si -0.86 0.00 -2.39; Si -0.86 0.00 2.39; Mo 2.75 0.00 0.00; Mo -0.82 2.50 -1.22; Mo -0.82 -2.50 1.22; Mo -0.82 2.50 1.22; Mo -0.82 -2.50 -1.22; Si 1.61 2.43 0.00; Si 1.61 -2.43 0.00; Mo 1.61 1.22 -2.42; Mo 1.61 -1.22 -2.42; Mo 1.61 -1.22 2.42; Mo 1.61 1.22 2.42"}, "the highest saddle, in r²SCAN": {"on a hop in which": "an atom of Mo moves 3.08 Å", "that atom's nearest atoms' distances, Å": {"Si": [2.4, 2.44], "Mo": [2.47, 2.49, 2.94, 2.97], "Pd": [2.59]}, "guest's nearest atoms' distances, Å": {"Si": [2.48, 2.65, 2.96, 3.06], "Mo": [2.59, 2.63, 2.74, 2.85, 2.88, 3.02, 3.06, 3.15]}, "guest's Bader charge, e": -0.69, "guest's Bader volume, Å³": 17.1, "guest's moment, μB": 0.0, "relaxation volume, Å³": -1.9, "atoms around the guest (x y z from it, Å)": "Si 1.05 -2.23 0.23; Mo 1.91 1.01 1.43; Mo -2.62 0.19 0.25; Si -1.43 0.17 -2.22; Mo 1.03 -1.06 -2.31; Mo 1.03 1.39 -2.26; Mo -1.43 -2.29 -1.01; Si 0.95 2.80 0.08; Mo -1.42 -2.23 1.45; Mo 0.99 -0.90 2.75; Si -1.42 0.19 2.70; Mo -1.44 2.61 -1.01; Mo -1.40 2.57 1.45"}, "path": {"about": "Energies here are r²SCAN's with the quicker settings, over form A, which is the lowest with the final ones. These hops can be repeated without end, and each round advances the guest by 2.44 Å along [0 1 0] on average.", "forms": {"A": {"energy, eV": 0.0, "form": "The guest is on a site of Mo, 0.4 Å from its centre. Empty site: Mo (2.0 Å from the guest)."}, "B": {"energy, eV": 0.72, "form": "The guest is on a site of Mo, 0.06 Å from its centre. Empty site: Mo (3.0 Å from the guest)."}}, "hops": [{"from": "A", "to": "B", "in which": "an atom of Mo moves 3.08 Å", "top, eV": 3.03}, {"from": "B", "to": "B", "in which": "the guest moves 2.91 Å", "top, eV": 1.71}, {"from": "B", "to": "A", "in which": "an atom of Mo moves 3.08 Å", "top, eV": 3.03}]}, "notes_on_the_results": {"doubts": ["A host atom's hop limits the path, and atoms can take wrong sites well under its top. Cycles with two host atoms on wrong sites weren't tried, so the barrier is an upper bound."]}, "run_times": ["r²SCAN relaxation of the perfect supercell, in our DFT code (128 atoms): 153 s on 16 vCPUs (Intel Xeon).", "r²SCAN single points at the full cutoff, on the fine mesh with a search for lower electronic states, and on the coarse mesh, in our DFT code, 7 runs (127 to 128 atoms): 40 to 49 s each on one H100.", "single points in PBEsol, RPBE, optB86b-vdW, in our DFT code, 4 runs (127 to 128 atoms): 12 to 29 s each on one H100.", "relaxations of a reference crystal or molecule in each functional, in our DFT code, 8 runs (1 to 8 atoms): 5 to 21 s each on 8 vCPUs (AMD EPYC, Intel Xeon).", "a search for forms and paths with the learned potential PET-MAD-S 1.6, which only proposes structures (127 atoms): 674 s on 8 vCPUs (Intel Xeon).", "a stretch of the search for the lowest path, which is many r²SCAN relaxations and elastic bands, in our DFT code (127 atoms): 255 s on one H100.", "a search for single sites' forms with the learned potential PET-MAD-S 1.6, which only proposes structures, 2 runs (127 to 128 atoms): 105 to 691 s each on 4 vCPUs (AMD EPYC).", "r²SCAN relaxations of one site, in our DFT code, 2 runs (127 to 128 atoms): 131 to 239 s each on 8 vCPUs (AMD EPYC, AMD EPYC 9755)."]}